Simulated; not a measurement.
{"formula": "KSrPuBr6", "space_group": "P-31c", "property": "electric field gradients and quadrupole couplings", "method": {"name": "r²SCAN+U (U = 1 eV on Pu)", "program": "dft", "known_error": "In our tests on 74 crystals, none a known magnet or with a U, 83 quadrupole couplings lay typically 10% from the measured ones, but small ones can be far off, and in four salts with nearly degenerate d orbitals Fe's Mössbauer splittings were mostly 1.6 to 3 times too large."}, "notes": ["The gradients are for atoms at rest. Vzz is the tensor's principal value of largest size. A coupling is the size of eQVzz/h, for the isotope's tabulated quadrupole moment Q (Stone, IAEA, INDC(NDS)-0833, 2021).", "Spin–orbit coupling is left out, which can move the gradients at and beside Pu. In our tests it moved some heavy elements' by next to nothing, and Bi's in Bi₂Se₃ by over half.", "The remaining notes are on the crystal's structure and ground state.", "With spin–orbit coupling a gap in r²SCAN+U is usually too narrow, so it needn't be nearer the real one than the gap without.", "r²SCAN+U can choose the wrong magnetic order, or give one to a crystal that really has none."], "caution": "Some of these results are doubtful; see the notes after them.", "values": {"sites": {"K": {"Vzz_1e21_V_per_m2": 0.165, "asymmetry": 0.42, "isotope": "39K", "quadrupole_coupling_size_MHz": 0.241, "highest_NQR_line_MHz": 0.124}, "Sr": {"Vzz_1e21_V_per_m2": 1.59, "asymmetry": 0.09, "isotope": "87Sr", "quadrupole_coupling_size_MHz": 11.7, "highest_NQR_line_MHz": 1.96}, "Pu": {"Vzz_1e21_V_per_m2": null}, "Br": {"Vzz_1e21_V_per_m2": -8.22, "asymmetry": 0.8, "isotope": "79Br", "quadrupole_coupling_size_MHz": 61.3, "highest_NQR_line_MHz": 33.8}}}, "structure": {"cell": {"a": 7.738, "c": 13.742}, "sites": [["K", "2b", 0, 0, 0], ["Sr", "2c", "1/3", "2/3", 0.25], ["Pu", "2d", "2/3", "1/3", 0.25], ["Br", "12i", 0.0157, 0.3685, 0.6309]], "relaxed_in": "r²SCAN+U (U = 1 eV on Pu)", "starting_structure": "a calculated one from the Alexandria database"}, "ground_state": {"method": "r²SCAN+U", "program": "dft", "energy_above_hull_meV_per_atom": 20, "magnetic_order": "ferromagnetic", "kind_of_order_is_decided_in_this_method": false}, "notes_on_the_results": {"notes": ["In 10²¹ V/m², Vzz comes out as +7.32 (asymmetry 0.21) at Pu. That isn't given as a value, since the f shell may be partly filled, and this calculation can't be relied on for which of its orbitals are filled.", "By Löwdin's projections, Br's p orbital along the axis of Vzz holds 1.86 electrons, and the two across it 1.79 each on average. These counts move charge from anions to cations, so they compare only between sites with like neighbours, and to about 0.03 electron. In our tests an imbalance of under 0.2 electron followed the gradient poorly.", "The gradients are those of the magnetic state, whose order, uneven filling of the orbitals or slight distortion can give a site a gradient or an asymmetry that the structure's symmetry forbids. Where it makes a site's atoms differ, the largest is given. Vzz runs from −8.22 to −7.06 at Br. An NQR line leaves out the hyperfine field of that order, which would split it.", "Where the asymmetry is near 1, Vzz's sign and axis say little.", "The remaining notes are on the crystal's structure and ground state.", "The ground state's moments on plutonium are the spins alone, without the orbital moments that spin–orbit coupling brings. The real moments on plutonium, and their order, may be quite different, or they may vanish.", "The magnetic order is undecided, since the lowest states are too close to rank with confidence. The spins lie 7.7 Å or more apart and hardly couple, so they would be paramagnetic at all but the lowest temperatures.", "An order of the f orbitals strains the crystal by up to 0.3% and shifts atoms by up to 0.01 Å, which is averaged out in the structure that is given.", "The electrons with a U may settle in several states, and this is the lowest that a search found in this cell."]}, "run_times": {"this_property": ["r²SCAN+U single point with electric field gradients (18 atoms, 60 k-points, spin-polarised): 1.8 min on 16 vCPUs (Intel Xeon).", "r²SCAN+U single point (18 atoms, 60 k-points, spin-polarised): 66 s on 16 vCPUs (AMD EPYC).", "Together these used 47 vCPU-minutes."]}}